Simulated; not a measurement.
{"formula": "HfTiV2Ge2", "space_group": "I4mm", "property": "orbital make-up of the electronic states", "method": {"name": "r²SCAN, with Löwdin's projections of the states", "program": "our DFT code", "known_error": "In our tests on 61 crystals, our DFT code and VASP agreed within 0.05 eV on a centre and 1 point on a share nine times in ten, but another choice of orbitals often changes a share by 10 to 60% of itself, and typically moves a centre by 0.1 eV, or by 0.3 for an early metal's d and 0.7 for a metal's p."}, "notes": ["Our DFT code projects the states on free atoms' orbitals, made orthogonal by Löwdin's method, and our own script averages over energy, so counts and shares are approximate.", "A shell's centre is the mean energy of the middle 80% of its filled states, over all its element's atoms, and its marks are the means around their 10% and 90% points. Its count includes its share of the bonds, so a formally empty shell has one too.", "Energies are from the Fermi level, and states are counted down to −17 eV. A shell may have gaps between its marks, so its centre is a mean and needn't be a level. Weight in a distant band can pull a mark far out, and the centre too.", "Densities of states are of both spins, and are converged to about 5%, except beside narrow peaks and in dips. Those at the Fermi level are averaged over about 0.1 eV, so beside a steep edge they take in its tail.", "The rest of the states lies in shells that aren't named, such as most elements' outer s, or in no orbital, as between the atoms. Most metals' empty p shells aren't projected on, so their neighbours' counts and shares take in part of that weight.", "These states are calculated without spin–orbit coupling, which would split Hf 5d."], "caution": "The crystal's structure or ground state is in some doubt; see the notes after the results.", "structure": {"cell": {"a": 3.665, "c": 14.204}, "sites": [["Hf", "2a", 0, 0, 0], ["Ti", "2a", 0, 0, 0.3533], ["V", "4b", 0, 0.5, 0.1792], ["Ge", "2a", 0, 0, 0.5467], ["Ge", "2a", 0, 0, 0.8103]], "relaxed_in": "r²SCAN", "starting_structure": "a calculated one from the Open Quantum Materials Database"}, "values": {"filled_shells": {"Hf 5d": {"electrons_per_atom": 3.2, "centre_eV": -2.26, "lower_mark_eV": -6.8, "upper_mark_eV": -0.5}, "Ti 3d": {"electrons_per_atom": 2.9, "centre_eV": -1.49, "lower_mark_eV": -4.5, "upper_mark_eV": -0.3}, "V 3d": {"electrons_per_atom": 4.0, "centre_eV": -1.61, "lower_mark_eV": -3.7, "upper_mark_eV": -0.5}, "Ge 4s": {"electrons_per_atom": 1.3, "centre_eV": -9.33, "lower_mark_eV": -10.3, "upper_mark_eV": -6.7}, "Ge 4p": {"electrons_per_atom": 3.2, "centre_eV": -3.21, "lower_mark_eV": -5.1, "upper_mark_eV": -1.6}}, "states_at_the_fermi_level_per_eV_per_atom": 0.38, "mean_states_per_eV_per_atom_in_ranges_from_the_fermi_level": {"−1.5 to 0 eV": 0.89, "−0.3 to 0 eV": 0.49, "0 to 0.3 eV": 0.39, "0 to 1.5 eV": 0.65}, "shares_at_the_fermi_level_percent": {"V 3d": 46, "Ti 3d": 26, "Hf 5d": 16, "Ge 4p": 8, "the rest": 4}, "states_at_the_fermi_level_per_eV_per_atom_of_its_element": {"Hf 5d": 0.36, "Ti 3d": 0.61, "V 3d": 0.53, "Ge 4s": 0.003, "Ge 4p": 0.092}}, "ground_state": {"method": "r²SCAN", "program": "our DFT code", "energy_above_hull_meV_per_atom": 17, "magnetic_order": "antiferromagnetic"}, "notes_on_the_results": {"notes": ["Within 1.5 eV of the Fermi level the density of states, per eV and atom and averaged over about 0.1 eV, is highest (1.26) at −0.95 eV. It stays above half of that from −1.38 to −0.23 eV. Within 1.5 eV of the Fermi level it is lowest (0.35) at +0.45 eV.", "The remaining notes are on the crystal's structure and ground state.", "Only some starts reach its moments, and DFT often gives such a metal moments that the real one lacks, so this one's may not be real."]}, "run_times": {"this_property": ["Our DFT code, r²SCAN single point with density of states (12 atoms, 300 k-points, 1,620-point k-mesh for the density of states, spin-polarised): 2.0 min on 16 vCPUs (AMD EPYC)."]}}